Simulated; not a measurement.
{"formula": "Rh3In2Sn", "space_group": "P-3m1", "property": "Bader charges", "method": {"name": "r²SCAN, with Bader's analysis of the density", "program": "our DFT code", "known_error": "In our tests on over 100 crystals, our DFT code's and VASP's mean charges of an element differed by 0.01 e in the median, and by about 0.3 e at most, in perchlorates, where our DFT code's match a calculation with all the electrons."}, "notes": ["A Bader charge is not an oxidation state: in a salt it's usually smaller, and in an alloy it also counts how the atoms share the space.", "Our own script averages the atoms' charges, and gives any maximum of the density on a bond between two like atoms of a non-metal or metalloid to those atoms.", "Electrons between the atoms, as in an electride, count as an atom's unless the density has a maximum there.", "The values leave out spin–orbit coupling."], "caution": "The crystal's structure or ground state is in some doubt; see the notes after the results.", "values": {"mean_charges_e": {"Rh": -0.69, "In": 0.7, "Sn": 0.66}, "mean_basin_volumes_Å3": {"Rh": 17.9, "In": 14.9, "Sn": 16.1}}, "structure": {"cell": {"a": 4.544, "c": 5.571}, "sites": [["Rh", "1a", 0, 0, 0], ["Rh", "2d", "1/3", "2/3", 0.3443], ["In", "2d", "1/3", "2/3", 0.8418], ["Sn", "1b", 0, 0, 0.5]], "relaxed_in": "r²SCAN", "starting_structure": "a calculated one from the Alexandria database"}, "ground_state": {"method": "r²SCAN", "program": "our DFT code", "energy_above_hull_meV_per_atom": 58, "magnetic_order": "ferromagnetic", "kind_of_order_is_decided_in_this_method": false}, "notes_on_the_results": {"notes": ["The remaining notes are on the crystal's structure and ground state.", "The magnetic order is undecided, since the lowest states are too close to rank with confidence. DFT often gives a metal weak moments that the real one lacks, so this one's may not be real."]}, "run_times": {"this_property": ["Our DFT code, r²SCAN single point with Bader charges (6 atoms, 972 k-points, spin-polarised): 73 s on 4 vCPUs (AMD EPYC)."]}}